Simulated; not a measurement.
{"fragment": "Ni(acac)2", "formula": "NiC10H14O4", "covered_by": "H*, 18 in the cell, or 11.0 a nm²", "abbreviations": {"acac": "acetylacetonate, C5H7O2"}, "face": "NiAl(110)", "about": "Part of a network of reactions for the thermal atomic layer deposition of NiAl on itself. The slab was cut from the crystal at rev-vdW-DF2's lattice (a = 2.881 Å), and is 6.2 Å thick, with its lowest 50% of atoms held and Al and Ni outermost. In rev-vdW-DF2 it had the lowest surface energy of 8 endings of 5 low-index faces that aren't polar, each in its smallest cell, at chemical potentials midway between those of the film's equilibria with its two neighbouring solids. In rev-vdW-DF2's tests of this slab with Cl, CO and an adatom, a finer k-mesh than the energies' moved an energy of adsorption by up to 0.02 eV (1.2%), a wider cell (where the site was the same) by 0.01 eV (1.1%), and more held layers by 0.04 eV (2.9%), where the percentages are of those energies' mean size.", "method": "Plane-wave PAW DFT in our DFT code. rev-vdW-DF2 made the structures and vibrations, from starts that learned potentials proposed, and r²SCAN+rVV10, optB88-vdW and RPBE are single points on those structures. optB88-vdW is close kin to rev-vdW-DF2, so their agreement shows little. RPBE has no dispersion, so it binds large fragments too weakly, to the slab and to each other. A star marks what is adsorbed. Energies are electronic, with no zero-point energy unless they say so. PET-MAD ran with D3 dispersion. The slab is Al56Ni56, with its lowest 56 atoms held, in a cell of 1.64 nm² by 25 Å, with a dipole correction. Its k-mesh is 2×2 shifted for structures and 3×3 for energies, which are extrapolated from a Gaussian smearing of 0.2 eV. Each energy had a search for lower electronic states. rev-vdW-DF2's also tested for a magnet, and the other methods have spin only where it found one. In a bond or a structure the slab's atoms are marked (s) and the layer's (l), and z is from the slab's highest atom under the layer alone. Atoms count as bonded within 1.22 times the sum of their covalent radii plus 0.1 Å, and hollows of different stacking aren't told apart. Wavenumbers are with the slab held still, so by the reduced mass the stretch of a bond to one of its atoms is too low, by up to about half where that atom is much the lighter. The layer is held still too, so the stretch of a heavy atom's bond to one of its light atoms can be several times too low. The layer's copies are spectators, and whatever the equation names is added to them. Every structure has that same count, which stay whole on the slab but are arranged anew, and its energy is taken against the layer alone, as its own search arranged it, which needn't be the lowest way. What is added can squeeze the spectators into the rest of a small cell, which can cost more than on a wide face at this coverage. Only a metal atom that is added, bare or in a complex, may bond to spectators, and not if one of its ligands is their like. Any other bond to one counts as another species, and so as another step. Whether such a layer would form, or last at a process's temperature, isn't tested here.", "the_layer_alone_in_rev-vdW-DF2": {"copies_by_their_bonds": {"H to 1 Al and 2 Ni": 13, "H to 1 Al and 1 Ni": 3, "H to 2 Al and 1 Ni": 2}}, "known_errors": ["Against 9 binding energies of H, O and small molecules on Ru, Rh and Ir, derived from measurements, the mean absolute error was 0.33 eV (29% of the mean size) in rev-vdW-DF2, 0.49 (43%) in r²SCAN+rVV10, 0.33 (29%) in optB88-vdW and 0.29 (25%) in RPBE. In rev-vdW-DF2, all of them were too strong. RPBE's error is mostly that of NH₃ and two alkanes, which it binds too weakly or not at all. In rev-vdW-DF2, 7 differences between them of over 0.2 eV (0.61 on average) were 25% off, and 100% had the right sign. So rev-vdW-DF2 missed our pass mark (0.2 eV and 25%, with differences under 50% off and 85% right in sign). Trends between faces are barely tested. No measured case had a halogen, a precursor or a large ligand, or was on Mo or a compound.", "In all 26 whole reactions that were checked against tabulated enthalpies (of metal halides, carbonyls and RuO₄), all four methods put the way from the gaseous precursor to the film too far uphill, by a mean 1.6 to 1.9 eV a molecule (47% to 57% of the mean size). Their spread doesn't show this error, and how it's shared among the steps is unknown.", "That check is of clean faces. Among spectators only two values were checked, water's binding among O on Ru and CO's barrier to burning among O on Rh (with 0.44 of a layer, against the measured 0.5), and the mean absolute error was 0.18 eV (20% of the mean size) in rev-vdW-DF2, 0.33 (37%) in r²SCAN+rVV10, 0.18 (21%) in optB88-vdW and 0.27 (30%) in RPBE. These are too few for a pass.", "A lower arrangement may exist. A fragment that is no step's reactant has seldom had such a start.", "Of 161 random states and tops on covered faces, a search twice as long from another seed found one lower by over 0.1 eV for 29 (18%), by 1.12 eV at most, and only a higher one for 25. It found one for 1 of the 2 that had none.", "In 14 random cases with no spin in the narrower cells, VASP's r²SCAN+rVV10 gave the saddles' heights over their two ends within 0.008 eV of this program's on average (1.0% of their mean size), and 0.04 eV at worst."], "search": "The learned potential PET-MAD relaxed 56 starts, and then 48 changes to the lowest. The starts brought the free molecule down onto the layer or into a hole in it, or took its poses from the clean face, so a lower form may lie behind a barrier. Another learned potential relaxed the lowest again. DFT relaxed 5 of the proposed structures.", "reaction": "Ni(acac)2(g) → Ni(acac)2*", "its_energy_eV": {"covered": {"rev-vdW-DF2": -1.71, "r²SCAN+rVV10": -2.14, "optB88-vdW": -2.03, "RPBE": 0.3, "range": "2.44 eV, 158% of their mean size (0.43 eV without RPBE)", "signs": "differ, but only by RPBE's"}, "clean": {"rev-vdW-DF2": -1.77, "r²SCAN+rVV10": -2.35, "optB88-vdW": -2.03, "RPBE": 0.06}}, "rise_from_the_clean_face_eV": {"rev-vdW-DF2": 0.06, "r²SCAN+rVV10": 0.21, "optB88-vdW": 0.0, "RPBE": 0.23, "range": "0.23 eV, 184% of their mean size (0.21 eV without RPBE)", "signs": "too near zero to tell"}, "entrance": "PET-MAD pressed the molecule through the layer onto the slab and lifted it off in several ways, and DFT relaxed only the highest point of the lowest one or two, with the height of its centre held and springs that keep its bonds from stretching far, which can raise it. A point whose layer then moved by over 0.8 Å is passed over, so the easiest way in may be lower. It lay 3.7 Å from the slab, and at -0.55 eV against the free molecule in rev-vdW-DF2. So no clear barrier over the gas was seen, but the potential may hide one further in.", "in_rev-vdW-DF2": {"bonded": "Ni to 2 Al and 2 Ni; O to 1 Al (×2); Ni to a spectator's H", "bonded_on_the_clean_face": "Ni to 2 Al and 2 Ni; O to 1 Al (×2)", "bonds_to_the_slab_Å": {"Ni1–Ni(s)": [2.63, 2.71], "Ni1–Al(s)": [2.69, 2.75], "O7–Al(s)": [1.93], "O29–Al(s)": [1.92]}, "own_bonds_Å": {"C2–C6": 1.5, "Ni1–O7": 2.03, "C6–O7": 1.32, "C6–C8": 1.38, "C8–C10": 1.43, "C10–C11": 1.5, "Ni1–O15": 1.99, "C10–O15": 1.26, "C16–C20": 1.51, "Ni1–O21": 2.04, "C20–O21": 1.26, "C20–C22": 1.43, "C22–C24": 1.38, "C24–C25": 1.5, "Ni1–O29": 2.04, "C24–O29": 1.32}, "bader_charge_e": -0.8, "bader_charges_e": {"Ni1": 0.75, "C2": 0.02, "C6": 0.66, "O7": -1.29, "C8": -0.05, "C10": 0.83, "C11": 0.01, "O15": -1.12, "C16": 0.01, "C20": 0.85, "O21": -1.11, "C22": -0.05, "C24": 0.66, "C25": 0.01, "O29": -1.3}, "work_function_eV": {"the_layer_alone": 4.53, "with_it": 3.6}, "moment_of_the_cell_μB": 1.0, "to_the_nearest_spectators_Å": ["Ni1–H(l) 1.57", "H26–H(l) 2.21", "H28–H(l) 2.26"], "structure_Å": "Ni1 0.00 0.00 1.90; C2 -2.71 2.97 3.24; H3 -3.18 2.96 4.23; H4 -1.87 3.68 3.23; H5 -3.45 3.33 2.51; C6 -2.23 1.61 2.86; O7 -1.29 1.56 1.93; C8 -2.76 0.49 3.47; H9 -3.59 0.67 4.15; C10 -2.34 -0.87 3.33; C11 -3.22 -1.96 3.89; H12 -3.86 -1.60 4.71; H13 -3.89 -2.30 3.07; H14 -2.62 -2.81 4.21; O15 -1.27 -1.25 2.78; C16 1.60 0.84 5.83; H17 0.76 1.50 6.09; H18 1.80 0.14 6.64; H19 2.50 1.48 5.69; C20 1.31 0.14 4.52; O21 0.62 0.77 3.68; C22 1.86 -1.17 4.33; H23 2.35 -1.61 5.19; C24 1.87 -1.93 3.17; C25 2.51 -3.28 3.20; H26 3.42 -3.28 2.58; H27 2.77 -3.57 4.22; H28 1.83 -4.03 2.76; O29 1.36 -1.52 2.03; Al(s) 1.30 -1.65 0.12; Al(s) -1.03 1.63 0.02; Ni(s) 1.38 0.94 -0.23; Ni(s) -1.10 -0.95 -0.30; H(l) 0.99 1.06 1.29; H(l) 2.56 -3.22 0.55; H(l) 1.40 -5.20 0.88"}, "run_times": ["a search for a fragment's layers with the learned potential PET-MAD (151 atoms): 2,914 s on 16 vCPUs (AMD EPYC).", "anneals by molecular dynamics, and relaxations with a learned potential, and not DFT (130 atoms): 34 s on one shared H100.", "relaxations with a learned potential, and not DFT, 2 runs (130 to 159 atoms): 1 to 4 s each on one shared H100.", "rev-vdW-DF2 relaxation of a slab in our DFT code, 9 runs (130 to 159 atoms): 80 to 3,248 s each on 16 vCPUs (AMD EPYC, Intel Xeon).", "rev-vdW-DF2 single point on a slab in our DFT code, with a search for lower electronic states, 5 runs (130 atoms): 52 to 1,575 s each on 16 vCPUs (AMD EPYC, Intel Xeon).", "a search for a fragment's poses with the learned potential PET-MAD (141 atoms): 1,424 s on 16 vCPUs (AMD EPYC).", "a search for a fragment's poses among spectators with the learned potential PET-MAD (159 atoms): 2,158 s on 16 vCPUs (AMD EPYC).", "r²SCAN+rVV10 single point on a slab in our DFT code, with a search for lower electronic states, 3 runs (130 to 159 atoms): 376 to 616 s each on 16 vCPUs (Intel Xeon).", "optB88-vdW single point on a slab in our DFT code, with a search for lower electronic states, 3 runs (130 to 159 atoms): 109 to 162 s each on 16 vCPUs (Intel Xeon).", "RPBE single point on a slab in our DFT code, with a search for lower electronic states, 3 runs (130 to 159 atoms): 45 to 91 s each on 16 vCPUs (AMD EPYC).", "rev-vdW-DF2 single point on a slab in our DFT code, with a search for lower electronic states, 2 runs (159 atoms): 176 to 294 s each on 32 vCPUs (AMD EPYC).", "rev-vdW-DF2 force constants of an adsorbate by finite differences in our DFT code, 5 runs (159 atoms): 1,571 to 2,554 s each on 16 vCPUs (AMD EPYC, Intel Xeon).", "r²SCAN+rVV10 single point on a slab in our DFT code, with a search for lower electronic states (159 atoms): 555 s on 32 vCPUs (Intel Xeon).", "optB88-vdW single point on a slab in our DFT code, with a search for lower electronic states (159 atoms): 241 s on 32 vCPUs (AMD EPYC).", "RPBE single point on a slab in our DFT code, with a search for lower electronic states (159 atoms): 158 s on 32 vCPUs (AMD EPYC).", "rev-vdW-DF2 relaxation with a molecule's height held in our DFT code, with the learned potential PET-MAD choosing the steps, 2 runs (159 atoms): 425 to 445 s each on 16 vCPUs (AMD EPYC).", "a run of our DFT code that needed more memory (159 atoms): 2,418 s on 16 vCPUs (Intel Xeon)."]}